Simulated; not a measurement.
{"formula": "Rh2AuGa", "space_group": "P4/mmm", "property": "band gap", "method": {"name": "HSE06, without phonons or spin–orbit coupling", "program": "dft", "known_error": "In our tests HSE06 closed several narrow gaps, of up to 0.3 eV, and an optical one of 0.75 eV. A zero can also be false where the real crystal has a lower symmetry."}, "values": {"band_gap_eV": 0.0, "band_gap_with_spin_orbit_eV": null}, "structure": {"cell": {"a": 2.945, "c": 6.762}, "sites": [["Rh", "2g", 0, 0, 0.2843], ["Au", "1c", 0.5, 0.5, 0], ["Ga", "1d", 0.5, 0.5, 0.5]], "relaxed_in": "r²SCAN", "starting_structure": "a calculated one from the Alexandria database"}, "ground_state": {"method": "r²SCAN", "program": "dft", "energy_above_hull_meV_per_atom": 65, "band_gap_eV": 0.0, "band_gap_with_spin_orbit_eV": 0.0, "magnetic_order": "none"}, "notes_on_the_results": {"notes": ["HSE06 with spin–orbit coupling wasn't run, since so plain a metal would have no gap with it either."]}, "run_times": {"this_property": ["HSE06 single point with band energies (4 atoms, 324 k-points, bands at 10 k-points): 7 s on 16 vCPUs (AMD EPYC)."]}}